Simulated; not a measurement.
{"step": "SiH3* → SiH2* + H*", "face": "TaSi₂(10-12)", "about": "Part of a network of reactions for the thermal atomic layer deposition of TaSi2 on itself. The slab was cut from the crystal at rev-vdW-DF2's lattice (a = 4.800, c = 6.586 Å), and is 7.6 Å thick, with its lowest 52% of atoms held and Si outermost. In rev-vdW-DF2 it had the lowest surface energy of 24 endings of 6 low-index faces that aren't polar, each in its smallest cell, at chemical potentials midway between those of the film's equilibria with its two neighbouring solids. In rev-vdW-DF2's tests of this slab with Cl, CO and an adatom, a finer k-mesh than the energies' moved an energy of adsorption by up to 0.009 eV (0.6%), a wider cell (where the site was the same) by 0.01 eV (0.7%), and more held layers by 0.06 eV (3.8%), where the percentages are of those energies' mean size.", "method": "Plane-wave PAW DFT in our DFT code. rev-vdW-DF2 made the structures and vibrations, from starts that learned potentials proposed, and r²SCAN+rVV10, optB88-vdW and RPBE are single points on those structures. optB88-vdW is close kin to rev-vdW-DF2, so their agreement shows little, and RPBE has no dispersion, so it binds large fragments too weakly. A star marks what is adsorbed. Each fragment is alone in its cell on a clean face, where a film that grows is crowded and rough. Energies are electronic, with no zero-point energy unless they say so. The slab is Ta27Si60, with its lowest 45 atoms held, in a cell of 1.53 nm² by 22.5 Å, with a dipole correction. Its k-mesh is 2×2 shifted for structures and 3×3 shifted for energies, which are extrapolated from a Gaussian smearing of 0.2 eV. Each energy had a search for lower electronic states. rev-vdW-DF2's also tested for a magnet, and the other methods have spin only where it found one. Wavenumbers are with the slab held still, so by the reduced mass the stretch of a bond to one of its atoms is too low, by up to about half where that atom is much the lighter. Reactants and products are each at their lowest found, and apart, from runs that aren't among those timed here. Atoms count as bonded within 1.22 times the sum of their covalent radii plus 0.1 Å, and hollows of different stacking aren't told apart.", "search": "The learned potential PET-MAD began 18 scans and 40 guesses with the bonds half made, and refined the lowest, which it also tried at 24 other places. Another learned potential climbed from 32 copies of the lowest tops. DFT tried 3 of the lowest paths, and a lower one may exist. Moves between sites and conformers are taken to be faster than the step. One calculator jumped between all these structures, which is the likely cause of any warning on its trajectory's energy.", "known_errors": ["Against 15 barriers of small molecules on Ru, Rh, Ir and NiAl, derived from measurements (three are those of functionals that match molecular beams, one of them RPBE), the mean absolute error was 0.41 eV (46% of the mean size) in rev-vdW-DF2, 0.50 (55%) in r²SCAN+rVV10, 0.35 (39%) in optB88-vdW and 0.16 (18%) in RPBE. On average rev-vdW-DF2 put the 7 from the gas 0.56 eV (77%) too low, the 5 splittings on the surface 0.29 eV (31%) too low and the 3 recombinations 0.28 eV (22%) too high. In rev-vdW-DF2, 29 differences between them of over 0.2 eV (0.87 on average) were 58% off, and 86% had the right sign. So rev-vdW-DF2 missed our pass mark (0.2 eV and 25%, with differences under 50% off and 85% right in sign). RPBE met it. Trends between faces are barely tested. No measured case had a halogen, a precursor or a large ligand, or was on Mo or a silicide.", "A random 162 steps were searched again on PET-MAD alone, about three times as hard and from another seed. In rev-vdW-DF2 its top was over 0.1 eV lower (about 14% of a typical barrier) in 24, and that much higher in 11. Only 10 of the lower ones were converged saddles that lead to the products, and those were at most 0.5 eV lower.", "As a test of the program alone, VASP made r²SCAN+rVV10 single points on the same structures for 1099 steps of smaller fragments without spin. Its barriers differed from our DFT code's by a mean 0.004 eV (0.6% of their mean size), and by at most 0.03."], "outcome": "The top is a saddle that was converged on DFT's forces, with a negative curvature along its mode. DFT relaxations from its two sides gave the structures before and after it. Those could stop at 0.05 eV/Å, so either may be a shelf and no true minimum.", "top_above_the_reactants_eV": {"rev-vdW-DF2": 0.17, "r²SCAN+rVV10": 0.19, "optB88-vdW": 0.34, "RPBE": 0.17, "range": "0.17 eV, 78% of their mean size (0.17 eV without RPBE)"}, "reaction_energy_eV": {"rev-vdW-DF2": -0.32, "r²SCAN+rVV10": -0.38, "optB88-vdW": -0.16, "RPBE": -0.24, "range": "0.22 eV, 80% of their mean size (0.22 eV without RPBE)", "signs": "agree"}, "rates": {"about": "By transition-state theory, at kT/h over the highest in free energy of the top and the two sides, with no tunnelling, diffusion or count of equivalent paths. Where two fragments meet, a constant is per site, and is to be multiplied by both coverages. The adsorbate's atoms vibrate harmonically on a rigid slab, with imaginary modes and those under 50 cm⁻¹ raised to that, which understates the entropy of what is loosely bound.", "°C": [200, 300, 400], "forward": {"rev-vdW-DF2_zero_point_change_to_the_top_eV": -0.1, "rev-vdW-DF2_prefactor_over_the_top_at_300_°C_per_s": "4.9e+12", "log10_rate_constant_per_s": {"rev-vdW-DF2": [11.9, 12.1, 12.2], "r²SCAN+rVV10": [11.6, 11.9, 12.0], "optB88-vdW": [10.0, 10.5, 10.9], "RPBE": [11.9, 12.0, 12.2], "range": [1.9, 1.6, 1.3], "range_without_RPBE": [1.9, 1.6, 1.3]}}, "backward": {"rev-vdW-DF2_zero_point_change_to_the_top_eV": -0.04, "rev-vdW-DF2_prefactor_over_the_top_at_300_°C_per_s": "8.8e+12", "log10_rate_constant_per_s": {"rev-vdW-DF2": [8.2, 9.0, 9.7], "r²SCAN+rVV10": [7.2, 8.3, 9.0], "optB88-vdW": [8.0, 8.9, 9.6], "RPBE": [8.9, 9.7, 10.2], "range": [1.7, 1.4, 1.2], "range_without_RPBE": [1.0, 0.7, 0.7]}}}, "in_rev-vdW-DF2": {"apart": {"SiH3*": "Si to 1 Si and 1 Ta; H to 1 Ta", "H*": "H to 1 Si and 1 Ta", "SiH2*": "Si to 2 Si and 2 Ta; H to 1 Ta"}, "along_the_path": {"before": {"eV_against_the_top_on_the_structures_mesh": -0.08, "parting_Si1–H4_Å": 1.75, "bonded": "Si to 2 Si and 2 Ta; H to 1 Ta (×2)"}, "top": {"eV_against_the_top_on_the_structures_mesh": 0.0, "parting_Si1–H4_Å": 2.19, "bonded": "Si to 2 Si and 2 Ta; H to 1 Ta (×2)"}, "after": {"eV_against_the_top_on_the_structures_mesh": -0.06, "parting_Si1–H4_Å": 2.69, "bonded": "Si to 2 Si and 2 Ta; H to 1 Ta; H to 1 Si and 1 Ta"}}, "at_the_top": {"bonds_to_the_slab_Å": {"Si1–Si(s)": [2.46, 2.68], "Si1–Ta(s)": [2.62, 2.64], "H3–Ta(s)": [1.9], "H4–Ta(s)": [1.88]}, "own_bonds_Å": {"Si1–H2": 1.5, "Si1–H3": 1.74}, "bader_charge_e": -0.59, "bader_charges_e": {"Si1": 0.94, "H2": -0.61, "H3": -0.53, "H4": -0.4}, "work_function_eV": {"clean": 4.94, "with_it": 4.76}, "d_band_centre_of_the_bonded_atoms_when_clean_eV": 0.62, "largest_move_of_a_slab_atom_Å": 0.13, "wavenumbers_cm-1": "434i 191 243 295 459 538 600 627 1006 1456 1469 2122", "structure_Å": "Si1 0.00 0.00 0.91; H2 -0.07 0.09 2.40; H3 0.38 1.69 0.79; H4 2.13 -0.49 1.04; Ta(s) 0.42 1.62 -1.11; Ta(s) 1.76 -1.20 -0.66; Si(s) -2.03 0.54 -0.37; Si(s) -0.57 -2.43 -0.06"}}, "run_times": ["a search for a fragment's poses with the learned potential PET-MAD (91 atoms): 136 s on 16 vCPUs (AMD EPYC).", "a search for a step's saddles with the learned potential PET-MAD (91 atoms): 275 s on 16 vCPUs (AMD EPYC).", "rev-vdW-DF2 search for a saddle and its ends in our DFT code, with the learned potential PET-MAD choosing the steps (91 atoms): 541 s on 16 vCPUs (AMD EPYC).", "rev-vdW-DF2 relaxation of a slab in our DFT code (87 atoms): 36 s on 16 vCPUs (AMD EPYC).", "rev-vdW-DF2 single point on a slab in our DFT code, with a search for lower electronic states, 3 runs (87 to 91 atoms): 24 to 279 s each on 16 vCPUs (AMD EPYC).", "r²SCAN+rVV10 single point on a slab in our DFT code, with a search for lower electronic states, 2 runs (87 to 91 atoms): 109 to 162 s each on 16 vCPUs (AMD EPYC).", "optB88-vdW single point on a slab in our DFT code, with a search for lower electronic states, 2 runs (87 to 91 atoms): 45 to 55 s each on 16 vCPUs (AMD EPYC).", "RPBE single point on a slab in our DFT code, with a search for lower electronic states, 2 runs (87 to 91 atoms): 36 to 39 s each on 16 vCPUs (AMD EPYC).", "searches for saddles and their ends with a learned potential, and not DFT (91 atoms): 20 s on one shared H100.", "rev-vdW-DF2 force constants of an adsorbate by finite differences in our DFT code (91 atoms): 437 s on 16 vCPUs (AMD EPYC)."]}